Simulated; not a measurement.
{"material": "amorphous SiO₂/largely crystalline HfO₂ with an oxide layer of 75% Mo and 25% Ti", "family": "dipole layers between amorphous silica and largely crystalline hafnia", "design": {"dopant": "Mo", "codopant": "Ti", "share": 25}, "added_cations_1e14_per_cm2": {"Mo": 5.44, "Ti": 1.81}, "method": "Learned potentials made this structure. NEP89 quenched the two films, and PET-MAD relaxed them, and then, with every mass set to 25 u, melted the middle of the stack at 5000 K, held it at 3200 K for 4.5 ps, cooled it to 1400 K in 9 ps and then to 100 K, and relaxed it. r²SCAN at 500 eV (PAW, Γ point, dipole correction) then relaxed it for up to 12 steps, towards 0.12 eV/Å. Atoms tagged 0 stayed where the potentials put them, and those tagged 2 moved as one body. The undoped stacks' and crystalline oxides' values were calculated beforehand in the DFT code, with the same PAW files. A threshold shift is the vacuum step of a blank, which is the same stack with a layer of HfO₂, less this stack's.", "check_against_measurements": "This method missed its check: for six elements, differences between mean shifts were 0.32 V off, where 0.25 was allowed and predicting no change gives 0.44. That supports a large change's direction, and not its size. The other quantities are unchecked. No measured shift was compared for Mo. Measured with Ti alone, in other stacks: about +0.25 V for 1 nm of its oxide (Maeng et al., Applied Physics Letters 96, 082905, 2010).", "limits": "There is no silicon channel, gate metal or fixed charge, and the layer was put at the interface by hand. The potentials have no explicit long-range electrostatics. PET-MAD's energies favour large dipoles more than r²SCAN's do, so it probably exaggerates differences between layers. The slab's free faces can set its gap. The melt's height is fixed by an assumed volume for each oxide, which the added thickness mostly repeats.", "note": "This is one small glass. Its step scatters from glass to glass by 0.6 to 1.2 V, depending on the layer, so only the mean of many is a prediction. A state's shares are as the DFT code divides it among the atoms, and another division would give other shares.", "zero_of_the_shifts": "The blank only adds HfO₂ to HfO₂, which should shift nothing, yet its vacuum step lies 0.26 ± 0.05 V from that of the stack with no layer, for an unknown cause. So the zero of these shifts is unsure by about that much, and those from the blank were mostly more negative than the measured ones.", "threshold_shift_of_all_cells_V": {"mean": -0.298, "standard_error": 0.073, "cells": 119, "mean_from_the_stack_with_no_layer": -0.015}, "r2SCAN": {"vacuum_step_hafnia_less_silica_eV": -2.063, "slab_gap_eV": 2.242, "highest_filled_state_shares": {"O": 0.97, "Si": 0.0, "Hf": 0.0, "Mo": 0.03, "Ti": 0.0}, "lowest_empty_state_shares": {"O": 0.4, "Si": 0.0, "Hf": 0.04, "Mo": 0.55, "Ti": 0.01}, "threshold_shift_V": 0.157, "largest_force_left_eV_per_angstrom": 0.071, "dopants": {"Mo": {"effective_coordination_number": 4.06, "oxygen_bond_angstrom": 1.796, "share_of_its_oxygens_on_Si": 0.08, "share_of_its_oxygens_on_Hf": 0.56}, "Ti": {"effective_coordination_number": 4.63, "oxygen_bond_angstrom": 1.892, "share_of_its_oxygens_on_Si": 0.11, "share_of_its_oxygens_on_Hf": 0.56}}, "Si_O_Si_bridges": 46, "oxygens_on_one_Si": 4, "O_O_bonds": 0}, "structure_from_the_learned_potentials": {"cell_angstrom": [10.5, 10.5, 30.0], "elements": "O O O O O Si O Si O O O O Si O Si O Si O Si O O O O Si O Si Si Si O Si O O O Si O Si Si O Si Si O O Si O O Si O Si O O O O O O O Si Si O O O O Si O O O O O O Si O O Si O Hf O O O O Hf Hf O O Hf O O Hf O O Hf O Hf O O O O O Hf O Hf O O O O O O O Hf O O O Hf Hf Hf O O Hf O Hf Hf O O O Hf Hf Hf O O O O O O Hf Hf Hf O O Hf O O O O O O Hf Mo O O O O Mo O Mo O O Mo O O O O Ti O O O O O O O O O Mo Mo O Ti O", "tags": "000101110101011001100000000101101110000000101101110011000101111110111101122221211211221121212222121122221221211221121212221111222112111211111212111111111111111111111111111111", "positions_angstrom": [[1.98, 3.914, 7.765], [7.871, 2.614, 7.883], [5.545, 5.747, 6.387], [5.374, 8.167, 10.289], [4.013, 0.08, 5.807], [2.526, 2.163, 11.13], [3.84, 5.488, 10.238], [0.98, 4.721, 11.462], [9.98, 6.447, 5.005], [8.764, 3.261, 13.068], [4.756, 4.007, 8.155], [6.303, 0.972, 11.49], [0.583, 4.335, 8.495], [7.172, 9.793, 9.525], [4.112, 8.713, 11.138], [0.914, 9.46, 8.744], [7.845, 2.907, 6.268], [1.385, 3.165, 11.68], [2.158, 10.334, 9.318], [8.814, 4.104, 5.747], [8.344, 1.584, 5.432], [6.611, 7.559, 8.064], [1.002, 4.284, 5.351], [5.262, 9.753, 6.423], [1.362, 9.98, 6.231], [8.335, 0.04, 5.955], [10.143, 5.045, 5.846], [7.673, 2.921, 14.223], [5.351, 8.254, 5.8], [5.95, 4.324, 12.261], [8.42, 9.939, 11.892], [2.798, 0.661, 8.058], [10.046, 5.18, 12.031], [7.591, 0.252, 10.765], [3.719, 1.783, 12.193], [9.176, 7.733, 5.644], [5.084, 4.227, 6.585], [10.095, 8.07, 6.94], [2.203, 3.553, 6.177], [0.196, 9.522, 7.296], [6.27, 3.27, 6.017], [4.989, 9.603, 8.01], [4.996, 0.813, 12.46], [9.394, 0.018, 7.21], [8.59, 1.319, 10.081], [4.418, 4.048, 9.725], [2.123, 1.965, 5.872], [3.567, 5.931, 11.793], [3.789, 0.135, 17.818], [5.65, 3.732, 10.758], [6.756, 10.362, 6.294], [8.835, 9.25, 5.026], [3.587, 7.502, 12.012], [5.372, 0.857, 14.067], [10.26, 2.956, 8.667], [2.582, 0.539, 6.459], [6.294, 7.138, 6.517], [3.102, 9.253, 10.022], [7.734, 7.048, 5.836], [4.682, 5.203, 12.72], [8.525, 3.84, 10.344], [8.67, 4.374, 11.881], [7.312, 5.218, 12.156], [2.086, 5.546, 12.258], [1.785, 0.896, 10.465], [10.331, 5.324, 7.448], [3.313, 2.907, 9.938], [0.92, 5.064, 9.875], [8.772, 2.671, 9.242], [6.256, 3.171, 13.382], [3.7, 4.014, 5.769], [6.044, 8.782, 8.972], [0.209, 1.29, 19.155], [1.712, 7.464, 23.467], [5.209, 0.781, 24.995], [10.461, 1.094, 23.168], [5.208, 3.588, 24.933], [1.513, 9.874, 20.755], [8.712, 2.214, 23.462], [1.736, 0.09, 18.831], [0.494, 9.07, 18.577], [1.709, 0.781, 24.99], [3.459, 3.25, 20.782], [6.533, 7.546, 17.026], [5.213, 8.841, 24.941], [5.212, 7.465, 23.471], [5.422, 10.444, 21.012], [8.323, 10.391, 20.148], [3.462, 10.129, 24.566], [2.003, 7.364, 21.376], [10.463, 10.131, 24.564], [1.987, 3.069, 17.687], [3.461, 1.095, 23.175], [8.712, 6.028, 24.992], [5.206, 6.027, 24.994], [6.965, 8.873, 22.99], [10.362, 3.986, 20.886], [10.461, 6.347, 23.173], [4.691, 8.499, 17.735], [5.023, 7.846, 21.371], [1.71, 6.027, 24.988], [3.461, 6.348, 23.172], [1.708, 3.588, 24.927], [6.96, 6.349, 23.179], [3.505, 8.648, 19.472], [3.454, 3.617, 22.977], [10.458, 4.877, 24.557], [0.369, 1.14, 16.511], [10.461, 8.868, 22.986], [4.484, 3.058, 18.95], [3.542, 4.576, 17.79], [3.457, 4.878, 24.559], [5.21, 2.213, 23.466], [8.896, 2.477, 21.163], [6.042, 9.594, 18.795], [6.962, 10.131, 24.571], [5.248, 2.41, 21.4], [1.71, 2.213, 23.459], [6.886, 9.048, 20.692], [1.714, 8.839, 24.936], [8.71, 3.589, 24.931], [10.456, 3.619, 22.974], [3.686, 6.576, 20.313], [6.613, 3.789, 20.768], [0.401, 8.129, 20.378], [8.303, 4.937, 21.175], [6.959, 3.622, 22.98], [6.961, 1.098, 23.181], [8.713, 8.84, 24.944], [5.136, 4.296, 16.738], [8.68, 1.862, 17.517], [6.959, 4.878, 24.564], [5.145, 1.029, 19.155], [3.564, 9.677, 21.162], [6.936, 2.209, 19.334], [8.716, 0.782, 24.992], [6.768, 3.397, 17.35], [1.541, 2.859, 21.31], [4.262, 6.485, 18.364], [7.234, 4.73, 18.932], [8.901, 6.563, 18.046], [3.47, 8.871, 22.985], [7.594, 3.77, 15.6], [8.712, 7.467, 23.472], [8.229, 7.744, 16.556], [3.112, 1.17, 15.5], [8.822, 7.851, 21.029], [5.782, 1.561, 16.973], [0.641, 8.87, 12.321], [4.676, 0.631, 15.769], [0.249, 1.039, 12.698], [0.224, 2.805, 17.413], [3.278, 1.061, 20.138], [4.92, 9.362, 15.853], [10.044, 10.025, 12.892], [9.988, 3.678, 18.944], [8.081, 1.421, 14.755], [8.391, 9.534, 16.811], [4.992, 4.991, 20.912], [9.143, 0.561, 15.974], [9.847, 9.866, 14.717], [8.188, 7.336, 14.936], [4.493, 9.811, 12.231], [1.503, 6.904, 18.94], [10.311, 3.893, 16.206], [6.883, 7.203, 19.748], [2.682, 8.418, 16.83], [10.229, 6.016, 20.303], [2.166, 5.672, 16.62], [1.437, 7.215, 17.186], [8.353, 6.194, 19.74], [10.422, 7.521, 16.344], [8.833, 1.458, 19.523], [2.69, 4.822, 19.791]]}, "structure_after_r2SCAN": {"cell_angstrom": [10.5, 10.5, 30.0], "elements": "O O O O O Si O Si O O O O Si O Si O Si O Si O O O O Si O Si Si Si O Si O O O Si O Si Si O Si Si O O Si O O Si O Si O O O O O O O Si Si O O O O Si O O O O O O Si O O Si O Hf O O O O Hf Hf O O Hf O O Hf O O Hf O Hf O O O O O Hf O Hf O O O O O O O Hf O O O Hf Hf Hf O O Hf O Hf Hf O O O Hf Hf Hf O O O O O O Hf Hf Hf O O Hf O O O O O O Hf Mo O O O O Mo O Mo O O Mo O O O O Ti O O O O O O O O O Mo Mo O Ti O", "tags": "000101110101011001100000000101101110000000101101110011000101111110111101122221211211221121212222121122221221211221121212221111222112111211111212111111111111111111111111111111", "positions_angstrom": [[1.98, 3.914, 7.765], [7.871, 2.614, 7.883], [5.545, 5.747, 6.387], [5.415, 8.195, 10.308], [4.013, 0.08, 5.807], [2.494, 2.136, 11.11], [3.779, 5.468, 10.219], [0.912, 4.655, 11.483], [9.98, 6.447, 5.005], [8.633, 3.084, 13.027], [4.756, 4.007, 8.155], [6.281, 0.84, 11.46], [0.583, 4.335, 8.495], [7.204, 9.797, 9.434], [4.071, 8.654, 11.072], [0.914, 9.46, 8.744], [7.845, 2.907, 6.268], [1.315, 3.089, 11.673], [2.187, 10.28, 9.296], [8.814, 4.104, 5.747], [8.344, 1.584, 5.432], [6.611, 7.559, 8.064], [1.002, 4.284, 5.351], [5.262, 9.753, 6.423], [1.362, 9.98, 6.231], [8.335, 0.04, 5.955], [10.143, 5.045, 5.846], [7.478, 2.639, 14.075], [5.351, 8.254, 5.8], [5.858, 4.204, 12.195], [8.45, 9.855, 11.776], [2.798, 0.661, 8.058], [9.981, 5.049, 12.11], [7.594, 0.212, 10.703], [3.724, 1.843, 12.149], [9.176, 7.733, 5.644], [5.084, 4.227, 6.585], [10.095, 8.07, 6.94], [2.203, 3.553, 6.177], [0.196, 9.522, 7.296], [6.27, 3.27, 6.017], [4.989, 9.603, 8.01], [4.934, 0.785, 12.385], [9.394, 0.018, 7.21], [8.583, 1.32, 10.083], [4.343, 4.03, 9.69], [2.123, 1.965, 5.872], [3.513, 5.875, 11.781], [3.129, -0.264, 17.388], [5.59, 3.682, 10.678], [6.756, 10.362, 6.294], [8.835, 9.25, 5.026], [3.608, 7.445, 11.993], [5.171, 0.666, 14.016], [10.26, 2.956, 8.667], [2.582, 0.539, 6.459], [6.294, 7.138, 6.517], [3.079, 9.094, 9.897], [7.734, 7.048, 5.836], [4.605, 5.088, 12.69], [8.49, 3.826, 10.334], [8.599, 4.263, 11.898], [7.228, 5.082, 12.193], [2.03, 5.497, 12.255], [1.85, 0.796, 10.498], [10.331, 5.324, 7.448], [3.214, 2.913, 9.899], [0.859, 5.037, 9.906], [8.77, 2.666, 9.232], [6.104, 2.921, 13.183], [3.7, 4.014, 5.769], [6.05, 8.784, 8.956], [-0.48, 0.964, 18.993], [0.971, 7.095, 23.088], [4.468, 0.412, 24.616], [9.72, 0.726, 22.789], [4.467, 3.219, 24.553], [0.79, 9.48, 20.324], [7.971, 1.845, 23.083], [0.985, -0.251, 18.344], [-0.247, 8.696, 18.168], [0.968, 0.412, 24.611], [2.735, 2.854, 20.384], [5.851, 7.138, 16.635], [4.472, 8.472, 24.562], [4.472, 7.096, 23.092], [4.672, 10.035, 20.612], [7.621, 9.939, 19.824], [2.721, 9.761, 24.187], [1.299, 7.014, 20.988], [9.722, 9.763, 24.185], [1.393, 2.611, 17.47], [2.72, 0.727, 22.795], [7.971, 5.66, 24.613], [4.466, 5.659, 24.615], [6.224, 8.504, 22.61], [9.634, 3.59, 20.523], [9.72, 5.979, 22.793], [4.009, 8.086, 17.326], [4.283, 7.455, 20.997], [0.969, 5.659, 24.609], [2.72, 5.979, 22.793], [0.967, 3.219, 24.548], [6.22, 5.98, 22.8], [2.827, 8.242, 19.058], [2.714, 3.249, 22.598], [9.718, 4.508, 24.178], [-0.046, 0.539, 16.537], [9.72, 8.499, 22.607], [3.874, 2.705, 18.604], [2.913, 4.166, 17.395], [2.716, 4.509, 24.179], [4.469, 1.845, 23.086], [8.175, 2.106, 20.804], [5.35, 9.174, 18.41], [6.222, 9.762, 24.191], [4.511, 2.011, 21.025], [0.969, 1.844, 23.08], [6.129, 8.627, 20.315], [0.974, 8.47, 24.557], [7.969, 3.221, 24.552], [9.715, 3.25, 22.595], [2.966, 6.187, 19.913], [5.876, 3.4, 20.403], [-0.306, 7.769, 19.967], [7.578, 4.556, 20.811], [6.218, 3.253, 22.6], [6.22, 0.73, 22.802], [7.972, 8.471, 24.565], [4.503, 3.859, 16.335], [8.155, 1.351, 17.234], [6.218, 4.51, 24.184], [4.456, 0.628, 18.787], [2.795, 9.273, 20.749], [6.272, 1.789, 18.999], [7.975, 0.413, 24.612], [6.104, 2.991, 17.053], [0.821, 2.506, 20.95], [3.588, 6.066, 17.968], [6.523, 4.324, 18.6], [8.154, 6.167, 17.69], [2.729, 8.503, 22.606], [7.182, 3.402, 15.473], [7.972, 7.098, 23.093], [7.543, 7.313, 16.153], [2.596, 0.804, 14.972], [8.094, 7.436, 20.652], [5.158, 1.151, 16.729], [0.624, 8.663, 12.19], [4.095, 0.235, 15.458], [0.319, 0.805, 12.784], [-0.369, 2.37, 17.182], [2.549, 0.68, 19.7], [4.28, 8.96, 15.454], [10.04, 9.814, 12.791], [9.334, 3.378, 18.529], [7.871, 1.101, 14.491], [7.697, 9.118, 16.338], [4.264, 4.607, 20.559], [8.716, 0.08, 15.742], [9.62, 9.477, 14.56], [7.501, 6.858, 14.549], [4.288, 9.849, 12.095], [0.825, 6.542, 18.565], [9.808, 3.2, 15.762], [6.151, 6.788, 19.394], [1.993, 7.974, 16.413], [9.518, 5.63, 19.939], [1.453, 5.212, 16.276], [0.752, 6.779, 16.798], [7.652, 5.814, 19.399], [9.713, 7.064, 15.991], [8.138, 1.002, 19.211], [2.003, 4.436, 19.383]]}, "run_times": ["melt and quench of 2 cells with the learned potential PET-MAD, 64 runs (174 atoms): 2,381 to 6,620 s each on 4 vCPUs (AMD EPYC, Intel Xeon).", "r²SCAN relaxation, 127 runs (174 atoms): 99 to 1,526 s each on 16 vCPUs (AMD EPYC, Intel Xeon).", "HSE06 single point, 4 runs (174 atoms): 614 to 946 s each on 16 vCPUs (AMD EPYC, Intel Xeon)."]}